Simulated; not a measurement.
{"material": "amorphous Nb₀.₉Mg₀.₁O₁.₄₃N₀.₆₁ on GaN", "family": "amorphous insulators on GaN and silicon carbide", "design": {"channel": "GaN", "host": "Nb", "guest": "Mg", "share": 0.1, "nitrogen": 0.3}, "what": "band alignment of amorphous Nb₀.₉Mg₀.₁O₁.₄₃N₀.₆₁ on GaN(0001)", "method": "The line-up is the mean of 10 stacks in r²SCAN, and the insulator's edges are the median of 6 vibrating cells in dielectric-dependent PBE0. All were quenched with the learned potential PET-MAD. The channel's edges are HSE06's, with spin–orbit coupling. The code is our DFT code, but for the channel's lattice and spin–orbit shift and the permittivity, which are VASP's. The interfaces are abrupt, with no interlayer. A stack has a gap if r²SCAN gives it over 0.3 eV at its one k-point. The others are averaged in, and the barriers are unsound if they are the majority. The optical permittivity is from r²SCAN in VASP.", "check_against_measurements": {"summary": "Barriers for holes were compared with 18 photoemission values from three groups, mostly of simple oxides on GaN. A change of insulator within one group's values was 0.63 eV off, against 1.03 eV for predicting no change, but among the metal oxides alone it was hardly better than predicting no change. Barriers for electrons failed the same check (1.6 eV off, no better than no change), and oxynitrides, the interface's own dipole and the other properties are unchecked.", "properties": {"barrier for holes": {"bar": "missed, with an error in a change of 0.63 eV, where 0.5 was allowed and predicting no change gives 1.03", "least_change_taken_as_resolved": "0.65 eV"}}, "failed": {"barrier for electrons": "an error in a change of 1.63 eV, against a bar of 0.50 and 1.60 for predicting no change"}}, "known_limit": "Against 12 measured cases on GaN and SiC, ten of this method's conduction edges were within about 0.8 eV, as often high as low. MgO's was about 3 eV too low, and that of an oxide of Al and Ti 1.5 eV too high. So a change in the barrier for electrons between insulators was no better than predicting none.", "caveats": ["By our own rule, a cell is partly crystallised if its cations' strongest Bragg peak is over half a perfect crystal's. Glassy ones have 0.15 to 0.4 of it, and some lie between.", "The hybrid's gaps of these glasses can miss those of real films by about 2 eV either way. Silica's is 9.9 eV against a measured 8.9 (Afanas'ev and Stesmans, 2000), and MgO's barriers on GaN are 2.3 eV for holes and 0.1 for electrons, against a measured 1.2 and 2.8 (Supardan and colleagues, 2019)."], "percent_of_stacks_with_a_gap": 100.0, "channel_gap_ev": 3.154, "values": {"electron_barrier_ev": 0.121, "hole_barrier_ev": 0.01, "insulator_gap_ev": 3.285}, "standard_errors_of_sampling": {"electron_barrier_ev": 0.088, "hole_barrier_ev": 0.094, "insulator_gap_ev": 0.055}, "partly_crystallised_but_counted_with_the_rest": {"stacks": "0 of 10", "cells_of_the_glass": "0 of 6"}, "definitions": "The barrier for holes is the channel's valence edge less the insulator's, and that for electrons is the insulator's conduction edge less the channel's. By our own rule, the glass's valence edge passes over one filled level for every 20 anions, which in oxides usually puts it 0.2 to 0.7 eV under the highest, and with nitrogen can put it further. Its conduction edge passes over up to as many empty levels that are spread over fewer than ten atoms.", "run_times": ["r²SCAN and HSE06 on the channel's crystal in our DFT code (4 atoms): 11 s on 16 vCPUs (Intel Xeon).", "melt, quench and vibrations of the glass with PET-MAD, 6 runs (104 atoms): 1,866 to 2,511 s each on 4 vCPUs (AMD EPYC).", "r²SCAN relaxation of the glass in our DFT code, 6 runs (104 atoms): 157 to 691 s each on 16 vCPUs (AMD EPYC, Intel Xeon).", "levels of the glass in our DFT code, once with HSE06 and twice with dielectric-dependent PBE0, 6 runs (104 atoms): 271 to 419 s each on 16 vCPUs (AMD EPYC, Intel Xeon).", "melt and quench of the insulator on the channel with PET-MAD, 10 runs (288 atoms): 889 to 1,727 s each on 16 vCPUs (AMD EPYC, Intel Xeon).", "r²SCAN relaxation of the stack in our DFT code, 10 runs (378 atoms): 453 to 1,367 s each on 16 vCPUs (AMD EPYC, Intel Xeon)."]}